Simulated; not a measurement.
{"formula": "C13H14ClN", "space_group": "P2_1", "property": "relaxed structure and formation energy", "method": {"name": "r²SCAN+rVV10", "program": "dft", "known_error": "On molecular and organic crystals with hydrogen in our tests, none with a Hubbard U, it put 14 formation energies 0.1 eV per atom below their measured enthalpies, and made volumes 5% too small, on average. Its competing phases and elements may have used any of our builds. Put on one zero, their energies agreed within 0.13 meV per atom in nine of ten, but about one magnetic run in fifty ended in another state."}, "notes": ["The hull is built from a list of measured and predicted phases of these elements, in the same method. Most of those were relaxed by a learned potential and then loosely by DFT, which in a few left the potential's cell as it was.", "The formation energy leaves out zero-point energy, which matters with so much hydrogen, and in our tests those of compounds rich in N–H bonds lay 0.06 to 0.19 eV per atom below their measured enthalpies.", "The cohesive energy is relative to free atoms, and not to free molecules.", "An organic compound can lie far above the hull and still keep, since its bonds change only over high barriers.", "The groups are judged by their atoms' distances, and leave out bonds to metals.", "A label such as C1 counts that element's sites, in the structure's order.", "The formation energy is relative to graphite, H₂ molecules, N₂ molecules and Cl₂ molecules.", "Our list of phases has no other structure of this formula, so none was compared.", "In a crystal of molecules, the gap in r²SCAN+rVV10 was typically 35 to 45% narrower than by G₀W₀ in our tests."], "values": {"formation_energy_eV_per_atom": -0.095, "energy_above_hull_meV_per_atom": 162, "cohesive_energy_eV_per_atom": 4.89, "band_gap_eV": 2.93, "gap_is_direct": true, "least_direct_gap_eV": 2.93, "density_g_per_cm3": 1.28, "volume_Å3_per_atom": 9.8, "magnetic_order": "none", "covalent_groups_of_non_metals_per_formula_unit": {"C13H14N": 1}, "dimensions_of_bonding": 0, "is_polar": true, "nearest_neighbours_Å": {"H–N": 1.04, "C–H": 1.08, "C–C": 1.33, "H–Cl": 2.07}, "neighbours": {"C1": "2 H at 1.08 and 1.09 Å (117° apart) and 1 C at 1.33 Å", "C2, C4, C5, C6, C11, C12 and C13": "1 H at 1.08 to 1.09 Å and 2 C at 1.37 to 1.42 Å (C–C–C 120 to 122°)", "C3": "1 H at 1.09 Å and 2 C at 1.33 and 1.50 Å (C–C–C 124°)", "C7, C9 and C10": "3 C at 1.38 to 1.51 Å", "C8": "1 H at 1.09 Å, 1 N at 1.50 Å and 2 C at 1.50 and 1.51 Å", "H1, H2, H3, H4, H5, H6, H7, H8, H11, H12 and H14": "1 C at 1.08 to 1.09 Å", "H9, H10 and H13": "1 N at 1.04 Å, facing 1 Cl at 2.07 to 2.15 Å (N–H···Cl 165 to 174°)", "N": "3 H at 1.04 Å and 1 C at 1.50 Å", "Cl": "2 H at 2.07 and 2.08 Å (122° apart)"}, "lowest_mixture_of_other_formulas": [{"formula": "CH4", "space_group": "I-43m", "share_of_atoms": 0.431, "formation_energy_eV_per_atom": -0.258, "structure_is_from": "the Materials Project"}, {"formula": "C", "share_of_atoms": 0.362}, {"formula": "NH4Cl", "space_group": "P-43m", "share_of_atoms": 0.207, "formation_energy_eV_per_atom": -0.706, "structure_is_from": "the Materials Project"}], "energy_above_that_mixture_meV_per_atom": 162}, "structure": {"cell": {"a": 10.215, "b": 5.318, "c": 10.526, "beta": 96.25}, "sites": [["C", "2a", 0.0167, 0, 0.3695], ["C", "2a", 0.1128, 0.892, 0.9288], ["C", "2a", 0.118, 0.1536, 0.3625], ["C", "2a", 0.1531, 0.9531, 0.0538], ["C", "2a", 0.1569, 0.0317, 0.8284], ["C", "2a", 0.2392, 0.2335, 0.8544], ["C", "2a", 0.2405, 0.1563, 0.0846], ["C", "2a", 0.2481, 0.0707, 0.3225], ["C", "2a", 0.2834, 0.3003, 0.9819], ["C", "2a", 0.2893, 0.2229, 0.2123], ["C", "2a", 0.3706, 0.5047, 0.0085], ["C", "2a", 0.3735, 0.4249, 0.2337], ["C", "2a", 0.4145, 0.5661, 0.1322], ["H", "2a", 0.0237, 0.8021, 0.3461], ["H", "2a", 0.048, 0.7326, 0.9079], ["H", "2a", 0.0773, 0.5653, 0.6042], ["H", "2a", 0.1113, 0.3526, 0.3851], ["H", "2a", 0.1174, 0.8406, 0.1286], ["H", "2a", 0.127, -0.0228, 0.7302], ["H", "2a", 0.2431, 0.8714, 0.297], ["H", "2a", 0.2728, 0.3444, 0.7778], ["H", "2a", 0.3384, 0.9385, 0.4972], ["H", "2a", 0.3413, 0.2565, 0.4861], ["H", "2a", 0.4009, 0.6136, 0.9294], ["H", "2a", 0.4109, 0.4778, 0.3304], ["H", "2a", 0.4452, 0.0809, 0.411], ["H", "2a", 0.481, 0.7231, 0.1529], ["N", "2a", 0.3495, 0.0891, 0.436], ["Cl", "2a", 0.3446, 0.5918, 0.5877]], "relaxed_in": "r²SCAN+rVV10", "before_relaxation": {"source": "a measured one from the Crystallography Open Database", "space_group": "P2_1", "cell": {"a": 10.297, "b": 5.37, "c": 10.692, "beta": 94.96}, "sites": [["C", "2a", 0.0202, 0, 0.3688], ["C", "2a", 0.1148, 0.9057, 0.9335], ["C", "2a", 0.1201, 0.1468, 0.3609], ["C", "2a", 0.1554, 0.9599, 0.0555], ["C", "2a", 0.1581, 0.0508, 0.8354], ["C", "2a", 0.2394, 0.2467, 0.8609], ["C", "2a", 0.2431, 0.1588, 0.0859], ["C", "2a", 0.2498, 0.0643, 0.3199], ["C", "2a", 0.2852, 0.3066, 0.9866], ["C", "2a", 0.2934, 0.219, 0.212], ["C", "2a", 0.3724, 0.5064, 0.013], ["C", "2a", 0.3774, 0.4139, 0.2331], ["C", "2a", 0.4178, 0.559, 0.1338], ["H", "2a", 0.0265, 0.8287, 0.348], ["H", "2a", 0.0571, 0.7701, 0.9148], ["H", "2a", 0.0588, 0.5644, 0.6046], ["H", "2a", 0.1105, 0.317, 0.3824], ["H", "2a", 0.1245, 0.8627, 0.121], ["H", "2a", 0.1302, 0.0111, 0.7507], ["H", "2a", 0.2415, 0.8871, 0.2915], ["H", "2a", 0.2661, 0.3452, 0.7939], ["H", "2a", 0.333, 0.9515, 0.4863], ["H", "2a", 0.3437, 0.2255, 0.4703], ["H", "2a", 0.3996, 0.6049, 0.9462], ["H", "2a", 0.4094, 0.4527, 0.3168], ["H", "2a", 0.4303, 0.0558, 0.4057], ["H", "2a", 0.4767, 0.6934, 0.1509], ["N", "2a", 0.349, 0.0754, 0.4316], ["Cl", "2a", 0.3442, 0.5778, 0.5807]]}}, "measured": ["Measured at 122 K: a = 10.297 Å, b = 5.370 Å, c = 10.692 Å and β = 94.96° (The Journal of Organic Chemistry, 2020; COD 4038684). The relaxed volume is 3.5% smaller. In the measured cell, the relaxed fractional coordinates put every atom but H within 0.13 Å of its measured place, and every H within 0.29 Å. A measured place of H is often rough, above all where it was found with X-rays, which hardly see H and put it too near the atom that it is bonded to."], "notes_on_the_results": {"notes": ["DFT reaches this structure both by itself and after a learned potential has taken the relaxation's first steps. No distortion of lower symmetry was looked for, except any that an order of spins or orbitals brings, so the crystal may be unstable against one.", "The strongest bonds, judged by their lengths, form separate C₁₃H₁₄N groups and single Cl atoms, and the shortest contact between those is H–Cl at 2.07 Å. Between atoms other than H it is N–Cl at 3.09 Å.", "No moments survive from a start with parallel spins.", "The band gap is direct, at Γ."]}, "run_times": {"relaxation_and_ground_state": ["The learned potential PET-MAD, first guess at the structure, which DFT may not use (58 atoms): 40 s on 4 vCPUs (AMD EPYC).", "r²SCAN+rVV10 single point, 2 runs (58 atoms, 18 k-points, spin-polarised): 17 to 20 s each on 16 vCPUs (AMD EPYC).", "r²SCAN+rVV10 relaxation, 3 runs (58 atoms): from 22 s (12 k-points, 12 steps) to 39 s (18 k-points, 13 steps) on 16 vCPUs (AMD EPYC), summing to 83 s.", "r²SCAN+rVV10 single point with band energies, 2 runs (58 atoms, 18 k-points): 8 s (bands at 5 k-points) and 27 s (bands at 66 k-points) on 16 vCPUs (AMD EPYC).", "Together these used 44 vCPU-minutes."]}}